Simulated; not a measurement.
{"material": "amorphous Ta₀.₉La₀.₁O₂.₄ on Si", "family": "amorphous insulators on silicon, germanium and other cubic channels", "design": {"channel": "Si", "host": "Ta", "guest": "La", "share": 0.1, "nitrogen": 0}, "what": "one periodic stack of amorphous Ta₀.₉La₀.₁O₂.₄ and Si(001), with two interfaces", "formula": "La3Ta27O88Si88", "method": "A stack is periodic, with two abrupt interfaces on Si(001), and has no native oxide, interlayer, hydrogen or fixed charge. The insulator has just enough extra anions to take the electrons of the faces' cut bonds. The insulator was melted and quenched between the faces by the learned potential PET-MAD, with every mass set to 25 u, under restraints that keep the channel whole, its back bonds free of anions, the anions apart and the film unpolarised. Then r²SCAN relaxed it for up to about eight steps at one k-point, with the channel's inner planes held, and lined up the two sides by the potentials at their atoms. The insulator's edges are medians over 6 cells of the glass alone, which PET-MAD quenched and r²SCAN relaxed. They are from PBE0 with 1/ε∞ of exact exchange, in one snapshot of PET-MAD's zero-point and 300 K vibrations. The channel's edges are HSE06's at r²SCAN's lattice, with the valence edge raised as spin–orbit coupling raises r²SCAN's. The code is our DFT code, but for the channel's lattice and spin–orbit shift and the glass's ε∞, which are VASP's.", "check_against_measurements": {"summary": "This method failed its check, against internal photoemission from one group on 12 channels and photoemission from seven groups on silicon. Between channels, a change in the insulator's conduction edge over the channel's valence edge was 0.68 eV off (root mean square), where 0.5 was allowed and predicting no change gives 0.70. A change of insulator was 0.69 eV off for electrons, against 0.64, and 0.87 for holes, against 0.92. Without silica, both were about twice as far off as predicting no change. Against internal photoemission, the conduction edges of insulators other than silica lay 0.5 eV too low on silicon, on average, and 0.5 eV too high on germanium. Barriers for holes were 0.7 eV too high on average, and Al₂O₃'s and HfO₂'s on silicon 0.9 to 2.3 eV too high. Nine of the alloy channels weren't compared, SiGe among them. The channel's gap, which the barrier for electrons subtracts, is unchecked, as are the density, the permittivity and the bonds.", "properties": {}}, "caveats": ["The potential feels no long-range field, and it sets where the ions near the interface end up, and so the interface's dipole. Melting eight pairs again in r²SCAN moved their mean barriers by up to 0.7 eV, and the standard errors leave that out.", "A stack has a gap if r²SCAN gives it over 0.3 eV at its one k-point. The others are averaged in, and the mean is unsound if they are the majority.", "By our own rule, a cell is partly crystallised if its cations' strongest Bragg peak is over half a perfect crystal's. Glassy ones have 0.15 to 0.4 of it, and some lie between.", "The hybrid's gaps of these glasses can miss those of real films by about 2 eV either way. Silica's is 9.9 eV against a measured 8.9 (Afanas'ev and Stesmans, 2000)."], "against_photoemission": "This very pair wasn't compared. In the check's Ta₂O₅ on Si, the barrier for holes is 0.53 eV above one group's measured value. This design may miss by another amount.", "this_stack": {"electron_barrier_ev": 0.56, "hole_barrier_ev": 3.894, "r2scan_gap_at_one_k_point_ev": 0.853}, "mean_of_all_stacks": {"electron_barrier_ev": 0.774, "hole_barrier_ev": 3.682, "percent_with_a_gap": 90.0}, "partly_crystallised": false, "strongest_bragg_peak_of_the_cations": 0.298, "mean_atom_of_the_channel_faces": {"bonds_to_insulator_anions": 2.062, "bonds_to_insulator_cations": 0.0, "bonds_along_the_face": 0.0, "share_with_under_four_bonds": 0.0}, "largest_force_left_ev_angstrom": 0.102, "quench_ps": 13.8, "structure_from_learned_potential": {"lattice_angstrom": [[10.88, 0.0, 0.0], [0.0, 10.88, 0.0], [0.0, 0.0, 31.357]], "sites_fractional": [["Si", 0.0209, 0.0105, 0.4424], ["Si", 0.2398, 0.2079, 0.4351], ["Si", 0.9977, 0.4967, 0.4245], ["Si", 0.1964, 0.7046, 0.4383], ["Si", 0.4945, 0.0072, 0.4305], ["Si", 0.7821, 0.3069, 0.4371], ["Si", 0.5254, 0.5219, 0.4303], ["Si", 0.7303, 0.7276, 0.4329], ["Si", 0.1332, 0.3616, 0.3918], ["Si", 0.3678, 0.1154, 0.3847], ["Si", 0.1161, 0.8676, 0.3942], ["Si", 0.3645, 0.6239, 0.3947], ["Si", 0.6324, 0.3809, 0.3872], ["Si", 0.8762, 0.1306, 0.3996], ["Si", 0.6257, 0.8766, 0.3918], ["Si", 0.8693, 0.6264, 0.3864], ["Si", 0.9984, 0.2448, 0.3492], ["Si", 0.241, 0.988, 0.3463], ["Si", 0.9976, 0.7521, 0.3464], ["Si", 0.2509, 0.4957, 0.3483], ["Si", 0.4997, 0.2499, 0.347], ["Si", 0.7537, 0.0051, 0.3506], ["Si", 0.4945, 0.7505, 0.3493], ["Si", 0.7502, 0.5014, 0.3434], ["Si", 0.125, 0.125, 0.3036], ["Si", 0.375, 0.375, 0.3036], ["Si", 0.125, 0.625, 0.3036], ["Si", 0.375, 0.875, 0.3036], ["Si", 0.625, 0.125, 0.3036], ["Si", 0.875, 0.375, 0.3036], ["Si", 0.625, 0.625, 0.3036], ["Si", 0.875, 0.875, 0.3036], ["Si", 0.0, 0.0, 0.2602], ["Si", 0.25, 0.25, 0.2602], ["Si", 0.0, 0.5, 0.2602], ["Si", 0.25, 0.75, 0.2602], ["Si", 0.5, 0.0, 0.2602], ["Si", 0.75, 0.25, 0.2602], ["Si", 0.5, 0.5, 0.2602], ["Si", 0.75, 0.75, 0.2602], ["Si", 0.125, 0.375, 0.2168], ["Si", 0.375, 0.125, 0.2168], ["Si", 0.125, 0.875, 0.2168], ["Si", 0.375, 0.625, 0.2168], ["Si", 0.625, 0.375, 0.2168], ["Si", 0.875, 0.125, 0.2168], ["Si", 0.625, 0.875, 0.2168], ["Si", 0.875, 0.625, 0.2168], ["Si", 0.0, 0.25, 0.1735], ["Si", 0.25, 0.0, 0.1735], ["Si", 0.0, 0.75, 0.1735], ["Si", 0.25, 0.5, 0.1735], ["Si", 0.5, 0.25, 0.1735], ["Si", 0.75, 0.0, 0.1735], ["Si", 0.5, 0.75, 0.1735], ["Si", 0.75, 0.5, 0.1735], ["Si", 0.125, 0.125, 0.1301], ["Si", 0.375, 0.375, 0.1301], ["Si", 0.125, 0.625, 0.1301], ["Si", 0.375, 0.875, 0.1301], ["Si", 0.625, 0.125, 0.1301], ["Si", 0.875, 0.375, 0.1301], ["Si", 0.625, 0.625, 0.1301], ["Si", 0.875, 0.875, 0.1301], ["Si", 0.0001, 0.0048, 0.0862], ["Si", 0.2444, 0.2493, 0.0848], ["Si", 0.9991, 0.502, 0.0853], ["Si", 0.2484, 0.7516, 0.0863], ["Si", 0.4981, 0.0059, 0.0873], ["Si", 0.7499, 0.2494, 0.0861], ["Si", 0.5029, 0.5014, 0.0884], ["Si", 0.7494, 0.7494, 0.0865], ["Si", 0.1191, 0.3752, 0.0399], ["Si", 0.3761, 0.1292, 0.0417], ["Si", 0.1273, 0.8809, 0.0422], ["Si", 0.3871, 0.6322, 0.0461], ["Si", 0.6234, 0.3791, 0.0439], ["Si", 0.8867, 0.1391, 0.0433], ["Si", 0.6288, 0.8857, 0.046], ["Si", 0.8746, 0.6274, 0.0413], ["Si", 0.9939, 0.3316, 0.9777], ["Si", 0.2829, 0.9758, 0.9997], ["Si", 0.9737, 0.7846, 0.0013], ["Si", 0.2763, 0.4913, 0.0067], ["Si", 0.4743, 0.2841, 0.0007], ["Si", 0.7714, 0.9975, 0.0048], ["Si", 0.494, 0.7763, 0.0024], ["Si", 0.7631, 0.4825, 0.9995], ["O", 0.7775, 0.2951, 0.6971], ["Ta", 0.295, 0.8237, 0.6495], ["Ta", 0.5171, 0.2729, 0.4858], ["Ta", 0.2526, 0.0102, 0.8923], ["O", 0.9514, 0.6768, 0.6398], ["O", 0.2353, 0.3512, 0.732], ["O", 0.92, 0.0996, 0.8211], ["O", 0.2739, 0.3908, 0.65], ["O", 0.555, 0.2263, 0.6384], ["O", 0.8221, 0.5327, 0.7214], ["Ta", 0.7462, 0.978, 0.6631], ["Ta", 0.9835, 0.8075, 0.8961], ["O", 0.7683, 0.826, 0.682], ["O", 0.251, 0.0287, 0.9515], ["O", 0.4484, 0.7863, 0.6241], ["O", 0.9993, 0.2054, 0.9489], ["O", 0.9878, 0.2991, 0.8604], ["O", 0.0946, 0.1731, 0.6569], ["O", 0.5036, 0.8446, 0.7858], ["La", 0.9493, 0.7391, 0.7134], ["O", 0.5653, 0.7308, 0.9595], ["O", 0.6832, 0.4014, 0.7849], ["O", 0.0345, 0.4037, 0.6769], ["O", 0.6356, 0.9619, 0.6165], ["O", 0.7109, 0.5371, 0.9545], ["Ta", 0.6361, 0.1502, 0.9181], ["O", 0.798, 0.7736, 0.4758], ["O", 0.5552, 0.1145, 0.4597], ["O", 0.0923, 0.5821, 0.7327], ["O", 0.2318, 0.7612, 0.4854], ["O", 0.5053, 0.2603, 0.5425], ["Ta", 0.4351, 0.7177, 0.7495], ["O", 0.4099, 0.9227, 0.4627], ["O", 0.7091, 0.5446, 0.8689], ["O", 0.327, 0.6928, 0.8003], ["O", 0.9847, 0.7149, 0.5512], ["O", 0.2779, 0.6656, 0.8948], ["O", 0.5769, 0.4233, 0.7034], ["Ta", 0.5178, 0.9808, 0.8223], ["O", 0.5288, 0.2395, 0.9541], ["O", 0.9818, 0.2046, 0.7372], ["O", 0.1732, 0.2184, 0.8021], ["O", 0.2472, 0.982, 0.5422], ["O", 0.8504, 0.3645, 0.9869], ["O", 0.7826, 0.2063, 0.8958], ["O", 0.2232, 0.5726, 0.9674], ["Ta", 0.9164, 0.3688, 0.7195], ["La", 0.4055, 0.1417, 0.591], ["O", 0.9348, 0.8434, 0.8378], ["O", 0.3026, 0.9868, 0.6337], ["La", 0.0906, 0.012, 0.5964], ["O", 0.5553, 0.3177, 0.8691], ["O", 0.9073, 0.0377, 0.6604], ["O", 0.4859, 0.4429, 0.4722], ["O", 0.9742, 0.9381, 0.4855], ["O", 0.6228, 0.6282, 0.4455], ["O", 0.1208, 0.1023, 0.8755], ["Ta", 0.8797, 0.8347, 0.5274], ["O", 0.0347, 0.6379, 0.8814], ["O", 0.3503, 0.8137, 0.7087], ["O", 0.0234, 0.7483, 0.9542], ["Ta", 0.3915, 0.7026, 0.8554], ["Ta", 0.6034, 0.4632, 0.834], ["O", 0.9284, 0.9805, 0.9071], ["O", 0.0914, 0.5976, 0.4488], ["O", 0.8658, 0.8868, 0.9919], ["O", 0.8078, 0.7849, 0.7685], ["O", 0.9447, 0.3934, 0.7791], ["O", 0.5544, 0.5872, 0.7899], ["O", 0.4898, 0.9735, 0.5478], ["O", 0.2321, 0.4166, 0.885], ["Ta", 0.0065, 0.2444, 0.8045], ["Ta", 0.0584, 0.0557, 0.7035], ["O", 0.3398, 0.2436, 0.4717], ["O", 0.3558, 0.5722, 0.7256], ["Ta", 0.5993, 0.2437, 0.6927], ["Ta", 0.3735, 0.331, 0.863], ["O", 0.6962, 0.296, 0.4794], ["O", 0.805, 0.762, 0.9108], ["Ta", 0.3086, 0.2157, 0.7586], ["O", 0.4424, 0.749, 0.5416], ["O", 0.1134, 0.906, 0.6778], ["Ta", 0.2141, 0.5092, 0.7023], ["O", 0.5674, 0.041, 0.8806], ["O", 0.8956, 0.4051, 0.4488], ["O", 0.451, 0.2159, 0.7223], ["O", 0.3707, 0.3866, 0.9864], ["O", 0.3808, 0.3316, 0.8051], ["O", 0.3486, 0.1692, 0.8805], ["O", 0.6639, 0.0772, 0.7032], ["Ta", 0.8507, 0.927, 0.7952], ["O", 0.556, 0.7355, 0.8741], ["O", 0.9021, 0.9581, 0.5667], ["Ta", 0.9545, 0.1471, 0.8944], ["Ta", 0.5602, 0.8427, 0.5773], ["O", 0.1919, 0.2221, 0.584], ["Ta", 0.6544, 0.5307, 0.7389], ["Ta", 0.3426, 0.8687, 0.5143], ["O", 0.4251, 0.093, 0.7949], ["Ta", 0.6706, 0.6673, 0.9156], ["O", 0.1771, 0.7991, 0.5995], ["O", 0.7007, 0.0508, 0.9609], ["O", 0.0856, 0.4769, 0.5949], ["O", 0.3844, 0.8703, 0.9872], ["O", 0.1333, 0.1107, 0.453], ["O", 0.9618, 0.9601, 0.7465], ["Ta", 0.0727, 0.6519, 0.6034], ["O", 0.203, 0.6403, 0.6545], ["O", 0.0367, 0.4374, 0.9432], ["O", 0.1475, 0.8718, 0.8904], ["O", 0.5823, 0.6783, 0.718], ["Ta", 0.1365, 0.3293, 0.6264], ["O", 0.7125, 0.798, 0.554], ["O", 0.2114, 0.0908, 0.7314], ["Ta", 0.1455, 0.5436, 0.914], ["O", 0.4424, 0.5199, 0.8586], ["O", 0.6897, 0.9925, 0.8076], ["O", 0.3745, 0.9029, 0.8588]]}, "structure_after_r2scan": {"lattice_angstrom": [[10.88, 0.0, 0.0], [0.0, 10.88, 0.0], [0.0, 0.0, 31.357]], "sites_fractional": [["Si", 0.0276, 0.0086, 0.4411], ["Si", 0.2424, 0.2075, 0.4339], ["Si", 0.9993, 0.4939, 0.4243], ["Si", 0.1998, 0.699, 0.4369], ["Si", 0.4989, 0.0058, 0.4284], ["Si", 0.7848, 0.3055, 0.4366], ["Si", 0.5291, 0.5213, 0.4307], ["Si", 0.7327, 0.726, 0.4317], ["Si", 0.135, 0.3606, 0.3917], ["Si", 0.3694, 0.1142, 0.384], ["Si", 0.1202, 0.8649, 0.3941], ["Si", 0.3675, 0.6203, 0.3944], ["Si", 0.6351, 0.3806, 0.3873], ["Si", 0.8791, 0.1293, 0.4002], ["Si", 0.6306, 0.8762, 0.391], ["Si", 0.8718, 0.6243, 0.3862], ["Si", 0.9992, 0.2447, 0.3491], ["Si", 0.2415, 0.9874, 0.3457], ["Si", 0.9982, 0.7519, 0.3462], ["Si", 0.2511, 0.4952, 0.3479], ["Si", 0.501, 0.2505, 0.3469], ["Si", 0.7564, 0.0061, 0.3499], ["Si", 0.4956, 0.7503, 0.3492], ["Si", 0.7509, 0.5019, 0.343], ["Si", 0.125, 0.125, 0.3036], ["Si", 0.375, 0.375, 0.3036], ["Si", 0.125, 0.625, 0.3036], ["Si", 0.375, 0.875, 0.3036], ["Si", 0.625, 0.125, 0.3036], ["Si", 0.875, 0.375, 0.3036], ["Si", 0.625, 0.625, 0.3036], ["Si", 0.875, 0.875, 0.3036], ["Si", 0.0, 0.0, 0.2602], ["Si", 0.25, 0.25, 0.2602], ["Si", 0.0, 0.5, 0.2602], ["Si", 0.25, 0.75, 0.2602], ["Si", 0.5, 0.0, 0.2602], ["Si", 0.75, 0.25, 0.2602], ["Si", 0.5, 0.5, 0.2602], ["Si", 0.75, 0.75, 0.2602], ["Si", 0.125, 0.375, 0.2168], ["Si", 0.375, 0.125, 0.2168], ["Si", 0.125, 0.875, 0.2168], ["Si", 0.375, 0.625, 0.2168], ["Si", 0.625, 0.375, 0.2168], ["Si", 0.875, 0.125, 0.2168], ["Si", 0.625, 0.875, 0.2168], ["Si", 0.875, 0.625, 0.2168], ["Si", 0.0, 0.25, 0.1735], ["Si", 0.25, 0.0, 0.1735], ["Si", 0.0, 0.75, 0.1735], ["Si", 0.25, 0.5, 0.1735], ["Si", 0.5, 0.25, 0.1735], ["Si", 0.75, 0.0, 0.1735], ["Si", 0.5, 0.75, 0.1735], ["Si", 0.75, 0.5, 0.1735], ["Si", 0.125, 0.125, 0.1301], ["Si", 0.375, 0.375, 0.1301], ["Si", 0.125, 0.625, 0.1301], ["Si", 0.375, 0.875, 0.1301], ["Si", 0.625, 0.125, 0.1301], ["Si", 0.875, 0.375, 0.1301], ["Si", 0.625, 0.625, 0.1301], ["Si", 0.875, 0.875, 0.1301], ["Si", 0.9969, 0.0066, 0.086], ["Si", 0.2447, 0.2499, 0.0849], ["Si", 0.9992, 0.5026, 0.0855], ["Si", 0.2491, 0.7512, 0.0864], ["Si", 0.4968, 0.0061, 0.0877], ["Si", 0.7512, 0.2475, 0.086], ["Si", 0.502, 0.5011, 0.0883], ["Si", 0.75, 0.7485, 0.0872], ["Si", 0.1231, 0.3799, 0.0405], ["Si", 0.3752, 0.1295, 0.0412], ["Si", 0.1257, 0.8807, 0.0428], ["Si", 0.3871, 0.632, 0.0455], ["Si", 0.6233, 0.3778, 0.0442], ["Si", 0.8907, 0.1458, 0.0408], ["Si", 0.6278, 0.8837, 0.0476], ["Si", 0.8746, 0.6279, 0.0413], ["Si", 0.9916, 0.3273, 0.9828], ["Si", 0.2799, 0.975, 0.0006], ["Si", 0.9736, 0.7852, 0.0016], ["Si", 0.2784, 0.4916, 0.0058], ["Si", 0.4756, 0.2832, 0.0004], ["Si", 0.7713, 0.9944, 0.0083], ["Si", 0.4935, 0.778, 0.0038], ["Si", 0.7603, 0.485, 0.0004], ["O", 0.7829, 0.2886, 0.6971], ["Ta", 0.3066, 0.8019, 0.6454], ["Ta", 0.5186, 0.2715, 0.4851], ["Ta", 0.2488, 0.0061, 0.8919], ["O", 0.9607, 0.6543, 0.6336], ["O", 0.235, 0.3279, 0.7283], ["O", 0.9024, 0.0815, 0.8048], ["O", 0.2804, 0.3744, 0.6479], ["O", 0.5679, 0.2149, 0.6396], ["O", 0.8207, 0.5237, 0.7158], ["Ta", 0.7456, 0.9692, 0.66], ["Ta", 0.9776, 0.8051, 0.8953], ["O", 0.7716, 0.8152, 0.6766], ["O", 0.2477, 0.0205, 0.9509], ["O", 0.4609, 0.7616, 0.6227], ["O", 0.0036, 0.2031, 0.9519], ["O", 0.9718, 0.2728, 0.8542], ["O", 0.1024, 0.1514, 0.6492], ["O", 0.4864, 0.829, 0.7863], ["La", 0.9508, 0.7237, 0.7065], ["O", 0.561, 0.7396, 0.9591], ["O", 0.6913, 0.4076, 0.7863], ["O", 0.0371, 0.3768, 0.6666], ["O", 0.6299, 0.9547, 0.6144], ["O", 0.7046, 0.5436, 0.9563], ["Ta", 0.6344, 0.1351, 0.9203], ["O", 0.8011, 0.7731, 0.4748], ["O", 0.5548, 0.1129, 0.4589], ["O", 0.0698, 0.5342, 0.7236], ["O", 0.2418, 0.7498, 0.4845], ["O", 0.5089, 0.2514, 0.5419], ["Ta", 0.4265, 0.7011, 0.7485], ["O", 0.4189, 0.9132, 0.4599], ["O", 0.7022, 0.5417, 0.8714], ["O", 0.3143, 0.6769, 0.7986], ["O", 0.999, 0.701, 0.5469], ["O", 0.2696, 0.6604, 0.8917], ["O", 0.579, 0.411, 0.7061], ["Ta", 0.5139, 0.9659, 0.8224], ["O", 0.5301, 0.2354, 0.9535], ["O", 0.9915, 0.1956, 0.7292], ["O", 0.1645, 0.1793, 0.7971], ["O", 0.269, 0.9673, 0.5408], ["O", 0.848, 0.3703, 0.9856], ["O", 0.7788, 0.2011, 0.9005], ["O", 0.2246, 0.5693, 0.9651], ["Ta", 0.9274, 0.3679, 0.7145], ["La", 0.4322, 0.1162, 0.5888], ["O", 0.9252, 0.8357, 0.8355], ["O", 0.3169, 0.9653, 0.6315], ["La", 0.1088, 0.995, 0.5913], ["O", 0.5487, 0.3143, 0.8638], ["O", 0.9038, 0.0326, 0.6566], ["O", 0.4912, 0.4431, 0.4732], ["O", 0.9853, 0.9322, 0.4846], ["O", 0.6248, 0.6291, 0.4463], ["O", 0.1166, 0.1024, 0.8778], ["Ta", 0.8925, 0.8239, 0.5249], ["O", 0.0267, 0.6342, 0.8825], ["O", 0.3452, 0.7947, 0.7063], ["O", 0.0208, 0.7544, 0.9533], ["Ta", 0.3832, 0.6959, 0.8527], ["Ta", 0.601, 0.4631, 0.8344], ["O", 0.9252, 0.9809, 0.905], ["O", 0.0919, 0.5958, 0.4488], ["O", 0.8656, 0.8866, 0.9926], ["O", 0.8108, 0.7603, 0.7625], ["O", 0.9454, 0.3751, 0.7747], ["O", 0.5481, 0.5811, 0.7886], ["O", 0.5094, 0.9515, 0.5438], ["O", 0.2256, 0.4094, 0.884], ["Ta", 0.9992, 0.2198, 0.7972], ["Ta", 0.0577, 0.0406, 0.6974], ["O", 0.3418, 0.2462, 0.4706], ["O", 0.3422, 0.5549, 0.7261], ["Ta", 0.6075, 0.2313, 0.6942], ["Ta", 0.3667, 0.3249, 0.8608], ["O", 0.6983, 0.2928, 0.4789], ["O", 0.7991, 0.7649, 0.9101], ["Ta", 0.306, 0.1927, 0.7559], ["O", 0.4582, 0.7306, 0.5391], ["O", 0.1107, 0.8921, 0.6701], ["Ta", 0.214, 0.4836, 0.6972], ["O", 0.5681, 0.0325, 0.8789], ["O", 0.8973, 0.4041, 0.4495], ["O", 0.4571, 0.2022, 0.7232], ["O", 0.3729, 0.3859, 0.9856], ["O", 0.3563, 0.3164, 0.8034], ["O", 0.3455, 0.1626, 0.8795], ["O", 0.6704, 0.063, 0.7036], ["Ta", 0.8465, 0.9066, 0.7896], ["O", 0.5482, 0.7295, 0.8728], ["O", 0.9146, 0.944, 0.5655], ["Ta", 0.9546, 0.1495, 0.8985], ["Ta", 0.5734, 0.8201, 0.575], ["O", 0.2193, 0.2021, 0.5809], ["Ta", 0.6579, 0.5247, 0.7386], ["Ta", 0.3592, 0.853, 0.5112], ["O", 0.4247, 0.0797, 0.7941], ["Ta", 0.6643, 0.6703, 0.9163], ["O", 0.1939, 0.7763, 0.5954], ["O", 0.6947, 0.0368, 0.9631], ["O", 0.1037, 0.459, 0.588], ["O", 0.3835, 0.8715, 0.9889], ["O", 0.137, 0.1107, 0.4532], ["O", 0.9622, 0.9395, 0.7396], ["Ta", 0.0841, 0.6323, 0.5977], ["O", 0.2077, 0.6202, 0.6523], ["O", 0.0368, 0.4296, 0.9447], ["O", 0.1396, 0.8706, 0.8867], ["O", 0.5731, 0.6655, 0.7165], ["Ta", 0.1494, 0.3101, 0.6199], ["O", 0.7299, 0.7815, 0.5554], ["O", 0.2148, 0.0706, 0.7251], ["Ta", 0.139, 0.5353, 0.9138], ["O", 0.4349, 0.5129, 0.8563], ["O", 0.6835, 0.9611, 0.8048], ["O", 0.3681, 0.8948, 0.8582]]}, "definitions": "The barrier for holes is the channel's valence edge less the insulator's, and that for electrons is the insulator's conduction edge less the channel's. By our own rule, the glass's valence edge passes over one filled level for every 20 anions, which in oxides usually puts it 0.2 to 0.7 eV under the highest, and with nitrogen can put it further. Its conduction edge passes over up to as many empty levels that are spread over fewer than ten atoms.", "run_times": ["r²SCAN and HSE06 on the channel's crystal in our DFT code (8 atoms): 26 s on 16 vCPUs (Intel Xeon).", "melt, quench and vibrations of the glass with PET-MAD, 6 runs (102 atoms): 1,970 to 2,643 s each on 4 vCPUs (AMD EPYC).", "r²SCAN relaxation of the glass in our DFT code, 6 runs (102 atoms): 142 to 890 s each on 16 vCPUs (AMD EPYC, Intel Xeon).", "levels of the glass in our DFT code, once with HSE06 and twice with dielectric-dependent PBE0, 6 runs (102 atoms): 246 to 553 s each on 16 vCPUs (AMD EPYC).", "melt and quench of the insulator on the channel with PET-MAD, 10 runs (206 atoms): 891 to 1,404 s each on 16 vCPUs (AMD EPYC).", "r²SCAN relaxation of the stack in our DFT code, 10 runs (206 atoms): 92 to 307 s each on 16 vCPUs (AMD EPYC, Intel Xeon)."]}